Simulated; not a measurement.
{"material": "amorphous SiO₂/largely crystalline HfO₂ with an oxide layer of 50% Ga and 50% In, at 10.9×10¹⁴ cations/cm²", "family": "thinner and thicker dipole layers between amorphous silica and largely crystalline hafnia", "design": {"dopant": "In", "codopant": "Ga", "share": 50, "cations": 12}, "added_cations_1e14_per_cm2": {"Ga": 5.44, "In": 5.44}, "method": "Learned potentials made this structure. NEP89 quenched the two films, and PET-MAD relaxed them, and then, with every mass set to 25 u, melted the middle of the stack at 5000 K, held it at 3200 K for 4.5 ps, cooled it to 1400 K in 9 ps and then to 100 K, and relaxed it. r²SCAN at 500 eV (PAW, Γ point, dipole correction) then relaxed it for up to 12 steps, towards 0.12 eV/Å. Atoms tagged 0 stayed where the potentials put them, and those tagged 2 moved as one body. The undoped stacks' and crystalline oxides' values were calculated beforehand in the DFT code, with the same PAW files. A threshold shift is the vacuum step of a blank, which is the same stack with a layer of HfO₂, less this stack's. The blank's layer has as many cations as this one. What HSE06 adds to the blank is taken from a blank with eight. No cell was tested for whether bonds still join the silica to the hafnia.", "check_against_measurements": "At this dose the method failed its check. With La, Al and Y, mean shifts from the blank were 0.37 V off, where predicting no shift gives 0.29, though the three came out in the measured order. From the stack with no layer, which wasn't the check's zero, they were 0.20 V off. The measured values were interpolated or scaled from other doses, and the other elements and quantities are unchecked at this one. No measured shift was compared for Ga. No measured shift was compared for In.", "limits": "There is no silicon channel, gate metal or fixed charge, and the layer was put at the interface by hand. The potentials have no explicit long-range electrostatics. PET-MAD's energies favour large dipoles more than r²SCAN's do, so it probably exaggerates differences between layers. The slab's free faces can set its gap. The melt's height is fixed by an assumed volume for each oxide, which the added thickness mostly repeats.", "note": "This is one small glass. Its step scatters from glass to glass by 0.6 to 1.2 V, depending on the layer, so only the mean of many is a prediction. A state's shares are as the DFT code divides it among the atoms, and another division would give other shares.", "zero_of_the_shifts": "The blank only adds HfO₂ to HfO₂, which should shift nothing, yet its vacuum step lies 0.41 ± 0.05 V from that of the stack with no layer, for an unknown cause. So the zero of these shifts is unsure by about that much, and those from the blank were mostly more negative than the measured ones. This layer's mean shift is negative from the blank and positive from the stack with no layer, so the calculation doesn't show which way it moves a threshold.", "threshold_shift_of_all_cells_V": {"mean": -0.045, "standard_error": 0.074, "cells": 126, "mean_from_the_stack_with_no_layer": 0.359}, "r2SCAN": {"vacuum_step_hafnia_less_silica_eV": -1.985, "slab_gap_eV": 3.035, "highest_filled_state_shares": {"Si": 0.03, "O": 0.96, "Hf": 0.0, "Ga": 0.01, "In": 0.0}, "lowest_empty_state_shares": {"Si": 0.04, "O": 0.55, "Hf": 0.03, "Ga": 0.09, "In": 0.29}, "threshold_shift_V": 0.014, "largest_force_left_eV_per_angstrom": 0.093, "dopants": {"Ga": {"effective_coordination_number": 4.29, "oxygen_bond_angstrom": 1.891, "share_of_its_oxygens_on_Si": 0.36, "share_of_its_oxygens_on_Hf": 0.55}, "In": {"effective_coordination_number": 4.69, "oxygen_bond_angstrom": 2.129, "share_of_its_oxygens_on_Si": 0.57, "share_of_its_oxygens_on_Hf": 0.46}}, "Si_O_Si_bridges": 39, "oxygens_on_one_Si": 19, "O_O_bonds": 0}, "structure_from_the_learned_potentials": {"cell_angstrom": [10.5, 10.5, 30.0], "elements": "Si O Si O O Si Si O Si O O O O Si O Si O O O O Si O Si O O Si Si Si O O O O Si O O Si O O O Si O O O Si O Si O O O O O O O Si Si O O O O O O O Si Si Si O Si O O Si O O O Hf O O O Hf Hf O Hf O O O O O O O O O O Hf O O O Hf O O O Hf O O O O O Hf O O O Hf O Hf O Hf Hf O Hf O O O O O Hf Hf O Hf Hf O O O Hf O Hf Hf O O Hf O O O Hf O Hf Hf Ga O In In In Ga In O O Ga Ga O O Ga O O O In O Ga O O O In O O O O O O", "tags": "000011000110111111111010000111101010110101001101010011001110000000001100122111212212122122211111112122112221221221221211122211112212211221222111111111111111111111111111111111", "positions_angstrom": [[4.75, 7.036, 8.713], [2.42, 5.132, 5.967], [0.911, 1.338, 6.232], [9.968, 1.146, 5.463], [8.777, 8.709, 14.16], [7.536, 5.846, 9.396], [4.015, 5.354, 6.345], [6.361, 6.863, 8.923], [9.177, 10.267, 5.896], [10.397, 8.502, 9.935], [3.897, 4.27, 12.857], [8.077, 5.046, 8.066], [1.277, 4.65, 12.731], [2.766, 5.116, 12.082], [7.117, 4.97, 10.73], [8.542, 10.001, 13.068], [2.74, 4.657, 10.534], [10.052, 7.167, 12.195], [4.495, 0.612, 9.464], [2.315, 8.638, 9.289], [1.54, 4.705, 9.437], [4.184, 5.686, 7.954], [4.141, 7.665, 11.681], [8.884, 2.545, 8.178], [4.571, 6.675, 5.557], [6.017, 2.934, 6.32], [1.333, 4.062, 6.561], [4.279, 3.645, 14.319], [10.44, 3.424, 16.209], [7.57, 6.025, 13.353], [4.123, 9.308, 11.425], [9.097, 10.41, 7.536], [0.085, 3.837, 11.821], [2.568, 8.235, 5.576], [1.78, 0.509, 11.013], [8.727, 3.839, 7.205], [9.995, 10.41, 12.429], [6.96, 1.032, 9.868], [7.56, 3.459, 6.115], [9.303, 7.894, 10.961], [10.188, 4.301, 6.568], [6.782, 3.497, 12.885], [1.618, 2.688, 5.726], [0.97, 7.788, 8.929], [1.154, 6.214, 9.085], [0.259, 0.836, 11.34], [4.386, 8.223, 7.653], [0.247, 2.288, 12.121], [6.209, 0.022, 7.572], [9.84, 0.899, 9.997], [0.701, 8.116, 7.394], [10.209, 9.089, 5.376], [0.26, 4.111, 10.245], [3.546, 6.568, 16.807], [6.171, 10.5, 5.942], [0.667, 1.459, 7.832], [8.676, 6.793, 9.964], [5.057, 2.259, 14.649], [4.224, 7.046, 10.203], [5.818, 1.536, 5.481], [7.659, 10.104, 5.366], [1.819, 3.884, 8.082], [4.148, 8.184, 6.03], [5.887, 1.155, 8.682], [1.2, 8.951, 6.09], [4.926, 4.071, 5.928], [9.696, 1.158, 8.422], [5.078, 9.391, 5.441], [9.192, 4.387, 12.349], [7.593, 4.708, 12.279], [1.77, 10.483, 6.102], [5.759, 2.565, 7.891], [3.654, 2.045, 19.83], [4.298, 2.409, 24.21], [0.298, 9.412, 22.621], [9.341, 0.546, 17.312], [3.84, 9.854, 19.475], [5.506, 9.156, 20.395], [6.964, 7.659, 23.107], [4.104, 5.509, 17.947], [4.301, 5.907, 24.208], [3.155, 0.659, 24.631], [9.868, 5.733, 15.04], [5.597, 7.657, 24.579], [9.152, 2.594, 18.787], [0.3, 5.911, 22.621], [5.549, 9.411, 22.623], [1.704, 5.806, 19.06], [0.345, 4.158, 24.576], [8.074, 2.409, 22.818], [8.077, 5.909, 22.816], [2.81, 4.042, 19.09], [6.802, 7.594, 20.985], [8.588, 7.969, 16.958], [6.751, 4.15, 21.019], [5.528, 5.945, 20.517], [7.066, 0.274, 12.822], [1.037, 9.486, 19.073], [8.405, 4.159, 24.629], [7.991, 7.397, 18.709], [5.546, 2.41, 22.622], [3.156, 7.66, 24.63], [1.41, 0.791, 20.934], [1.302, 7.68, 21.055], [0.295, 2.408, 22.618], [9.55, 2.408, 24.206], [3.154, 4.16, 24.634], [9.504, 7.329, 20.086], [5.596, 4.158, 24.579], [9.553, 9.408, 24.209], [6.38, 0.646, 20.609], [9.549, 5.908, 24.206], [0.348, 0.66, 24.578], [8.222, 9.71, 16.074], [1.713, 4.159, 23.105], [2.826, 9.41, 22.819], [2.33, 0.65, 19.118], [5.549, 5.908, 22.622], [9.345, 0.788, 20.573], [8.995, 5.394, 18.07], [1.513, 4.077, 20.984], [8.407, 0.661, 24.633], [4.3, 9.409, 24.208], [6.963, 0.659, 23.108], [6.713, 5.651, 18.895], [10.18, 9.349, 20.496], [5.155, 9.197, 16.902], [8.59, 0.611, 14.56], [2.824, 2.41, 22.82], [2.827, 5.908, 22.819], [5.436, 2.548, 20.496], [5.596, 0.661, 24.58], [1.713, 0.658, 23.104], [0.308, 5.838, 20.519], [8.392, 9.388, 19.391], [8.075, 9.409, 22.825], [1.715, 7.659, 23.105], [6.053, 8.357, 18.606], [8.406, 7.656, 24.633], [0.347, 7.66, 24.577], [6.962, 4.159, 23.105], [4.854, 7.22, 16.06], [7.978, 0.856, 18.876], [10.482, 2.507, 20.538], [3.238, 1.779, 16.238], [5.432, 7.516, 12.578], [5.953, 6.908, 14.407], [1.218, 4.622, 15.056], [5.654, 4.084, 17.106], [3.016, 10.12, 10.048], [6.141, 10.148, 11.132], [8.156, 8.934, 11.572], [6.439, 8.922, 15.364], [9.013, 4.659, 16.386], [0.063, 1.965, 17.328], [2.78, 3.146, 14.921], [3.8, 3.081, 17.452], [9.228, 6.915, 13.772], [9.431, 4.32, 20.614], [1.703, 1.067, 17.08], [3.227, 8.02, 17.506], [2.538, 7.909, 19.404], [4.235, 7.485, 20.574], [8.05, 4.187, 19.291], [2.93, 6.723, 12.311], [6.807, 0.056, 17.347], [1.215, 2.606, 18.904], [7.11, 2.078, 14.302], [5.031, 4.846, 15.124], [7.464, 3.69, 16.048], [6.593, 2.796, 18.804], [2.384, 6.034, 15.869], [4.268, 4.373, 20.407], [4.09, 0.206, 16.4]]}, "structure_after_r2SCAN": {"cell_angstrom": [10.5, 10.5, 30.0], "elements": "Si O Si O O Si Si O Si O O O O Si O Si O O O O Si O Si O O Si Si Si O O O O Si O O Si O O O Si O O O Si O Si O O O O O O O Si Si O O O O O O O Si Si Si O Si O O Si O O O Hf O O O Hf Hf O Hf O O O O O O O O O O Hf O O O Hf O O O Hf O O O O O Hf O O O Hf O Hf O Hf Hf O Hf O O O O O Hf Hf O Hf Hf O O O Hf O Hf Hf O O Hf O O O Hf O Hf Hf Ga O In In In Ga In O O Ga Ga O O Ga O O O In O Ga O O O In O O O O O O", "tags": "000011000110111111111010000111101010110101001101010011001110000000001100122111212212122122211111112122112221221221221211122211112212211221222111111111111111111111111111111111", "positions_angstrom": [[4.75, 7.036, 8.713], [2.42, 5.132, 5.967], [0.911, 1.338, 6.232], [9.968, 1.146, 5.463], [8.782, 8.552, 14.077], [7.513, 5.816, 9.387], [4.015, 5.354, 6.345], [6.361, 6.863, 8.923], [9.177, 10.267, 5.896], [10.374, 8.468, 9.923], [3.913, 4.178, 12.738], [8.077, 5.046, 8.066], [1.285, 4.596, 12.639], [2.788, 5.082, 12.034], [7.065, 4.885, 10.668], [8.553, 9.889, 13.024], [2.761, 4.672, 10.481], [10.087, 7.092, 12.171], [4.489, 0.606, 9.452], [2.301, 8.649, 9.286], [1.544, 4.712, 9.416], [4.184, 5.686, 7.954], [4.155, 7.637, 11.648], [8.884, 2.545, 8.178], [4.571, 6.675, 5.557], [6.017, 2.934, 6.32], [1.333, 4.062, 6.561], [4.249, 3.468, 14.169], [10.355, 3.177, 16.032], [7.56, 5.873, 13.268], [4.132, 9.28, 11.41], [9.097, 10.41, 7.536], [0.092, 3.774, 11.744], [2.568, 8.235, 5.576], [1.782, 0.486, 11.018], [8.727, 3.839, 7.205], [10.009, 10.339, 12.412], [6.963, 1.001, 9.864], [7.56, 3.459, 6.115], [9.315, 7.824, 10.952], [10.188, 4.301, 6.568], [6.83, 3.328, 12.78], [1.618, 2.688, 5.726], [0.97, 7.788, 8.929], [1.134, 6.214, 9.086], [0.254, 0.788, 11.334], [4.386, 8.223, 7.653], [0.232, 2.241, 12.12], [6.209, 0.022, 7.572], [9.837, 0.878, 9.994], [0.701, 8.116, 7.394], [10.209, 9.089, 5.376], [0.284, 4.042, 10.182], [3.457, 6.326, 16.564], [6.171, 10.5, 5.942], [0.667, 1.459, 7.832], [8.672, 6.71, 9.995], [5.022, 2.075, 14.475], [4.162, 7.033, 10.17], [5.818, 1.536, 5.481], [7.659, 10.104, 5.366], [1.819, 3.884, 8.082], [4.148, 8.184, 6.03], [5.887, 1.155, 8.682], [1.2, 8.951, 6.09], [4.926, 4.071, 5.928], [9.696, 1.158, 8.422], [5.078, 9.391, 5.441], [9.202, 4.348, 12.236], [7.59, 4.575, 12.186], [1.77, 10.483, 6.102], [5.759, 2.565, 7.891], [3.487, 1.707, 19.525], [4.158, 2.062, 23.886], [0.157, 9.066, 22.298], [9.275, 0.236, 17.176], [3.787, 9.558, 19.091], [5.386, 8.838, 20.093], [6.824, 7.312, 22.783], [3.967, 5.315, 17.777], [4.16, 5.561, 23.885], [3.014, 0.313, 24.308], [9.817, 5.526, 14.958], [5.456, 7.311, 24.255], [8.984, 2.32, 18.565], [0.16, 5.564, 22.297], [5.408, 9.065, 22.299], [1.518, 5.47, 18.731], [0.205, 3.812, 24.252], [7.934, 2.062, 22.494], [7.936, 5.563, 22.492], [2.65, 3.731, 18.81], [6.662, 7.22, 20.654], [8.461, 7.622, 16.744], [6.609, 3.836, 20.692], [5.333, 5.633, 20.172], [7.083, 0.186, 12.778], [0.918, 9.151, 18.754], [8.264, 3.812, 24.305], [7.862, 7.089, 18.5], [5.405, 2.064, 22.299], [3.016, 7.313, 24.307], [1.276, 0.427, 20.6], [1.181, 7.321, 20.74], [0.154, 2.061, 22.295], [9.409, 2.061, 23.882], [3.013, 3.813, 24.31], [9.35, 7.052, 19.907], [5.455, 3.811, 24.255], [9.412, 9.061, 23.886], [6.257, 0.318, 20.36], [9.409, 5.561, 23.883], [0.208, 0.313, 24.254], [8.148, 9.428, 15.94], [1.572, 3.813, 22.782], [2.686, 9.063, 22.495], [2.216, 0.303, 18.759], [5.408, 5.562, 22.298], [9.207, 0.47, 20.33], [8.965, 5.117, 18.02], [1.384, 3.746, 20.658], [8.266, 0.314, 24.31], [4.16, 9.063, 23.884], [6.822, 0.312, 22.784], [6.558, 5.27, 18.547], [10.071, 9.055, 20.202], [5.03, 8.958, 16.689], [8.576, 0.425, 14.532], [2.683, 2.063, 22.497], [2.687, 5.561, 22.495], [5.255, 2.204, 20.199], [5.456, 0.314, 24.257], [1.572, 0.312, 22.78], [0.106, 5.5, 20.178], [8.251, 9.078, 19.143], [7.934, 9.063, 22.502], [1.574, 7.312, 22.781], [5.932, 8.003, 18.336], [8.265, 7.31, 24.309], [0.207, 7.314, 24.254], [6.822, 3.812, 22.781], [4.757, 7.004, 15.84], [7.832, 0.582, 18.678], [10.359, 2.17, 20.245], [3.188, 1.547, 15.95], [5.515, 7.461, 12.432], [5.933, 6.728, 14.245], [1.132, 4.353, 14.87], [5.584, 3.875, 16.948], [3.021, 10.121, 10.044], [6.153, 10.087, 11.092], [8.17, 8.866, 11.549], [6.367, 8.695, 15.184], [8.971, 4.442, 16.281], [-0.025, 1.644, 17.035], [2.729, 2.932, 14.682], [3.691, 2.863, 17.198], [9.22, 6.745, 13.707], [9.296, 3.957, 20.45], [1.631, 0.786, 16.745], [3.066, 7.782, 17.213], [2.392, 7.553, 19.095], [4.083, 7.198, 20.303], [7.903, 3.847, 19.12], [2.987, 6.674, 12.331], [6.688, -0.232, 17.18], [1.066, 2.261, 18.593], [7.1, 1.923, 14.223], [5.017, 4.636, 15.005], [7.436, 3.465, 15.928], [6.43, 2.421, 18.556], [2.355, 5.755, 15.587], [4.123, 4.029, 20.127], [4.02, -0.026, 16.12]]}, "run_times": ["melt and quench of 2 cells with the learned potential PET-MAD, 64 runs (174 atoms): 2,272 to 5,808 s each on 4 vCPUs (AMD EPYC, Intel Xeon).", "r²SCAN relaxation, 127 runs (174 atoms): 98 to 1,355 s each on 16 vCPUs (AMD EPYC, Intel Xeon).", "HSE06 single point, 4 runs (174 atoms): 565 to 763 s each on 16 vCPUs (AMD EPYC)."]}